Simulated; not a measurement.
{"formula": "PtTe2S6", "space_group": "C2/m", "property": "relaxed structure and formation energy", "method": {"name": "r²SCAN+rVV10", "program": "dft", "known_error": "On crystals of molecules or chains in our tests, it missed measured formation enthalpies by 0.07 eV per atom and volumes by 3% on average. Its competing phases and elements may have used any of our builds. Put on one zero, their energies agreed within 0.13 meV per atom in nine of ten, but about one magnetic run in fifty ended in another state."}, "notes": ["The values with spin–orbit coupling rest on a further run, with no atom moved. All the others leave it out.", "The hull is built from a list of measured and predicted phases of these elements, in the same method. Most of those were relaxed by a learned potential and then loosely by DFT, which in a few left the potential's cell as it was.", "In our tests the cohesive energies of 22 transition metals missed by 0.4 eV per atom on average, and a compound carries its elements' errors in proportion.", "A label such as S1 counts that element's sites, in the structure's order.", "The formation energy is relative to fcc Pt, trigonal Te and orthorhombic S₈.", "Our list of phases has no other structure of this formula, so none was compared.", "Without spin–orbit coupling, a narrow gap in r²SCAN+rVV10 of a compound of Sb, Te, Hg or Tl can be too wide as well as too narrow."], "values": {"formation_energy_eV_per_atom": -0.08, "energy_above_hull_meV_per_atom": 68, "cohesive_energy_eV_per_atom": 3.37, "band_gap_eV": 0.7, "gap_is_direct": false, "least_direct_gap_eV": 0.8, "density_g_per_cm3": 4.96, "volume_Å3_per_atom": 23.9, "magnetic_order": "none", "formation_energy_with_spin_orbit_eV_per_atom": -0.073, "band_gap_with_spin_orbit_eV": 0.68, "least_direct_gap_with_spin_orbit_eV": 0.76, "dimensions_of_bonding": 1, "is_polar": false, "nearest_neighbours_Å": {"Pt–S": 2.36, "Te–S": 2.55}, "neighbours": {"Pt": "6 S (2 at 2.36 and 4 at 2.39 Å) [PtS₆ octahedron, angles 82 to 98°]", "Te": "5 S (1 at 2.55, 2 at 2.56 and 2 at 2.68 Å)", "S1": "1 Pt at 2.36 Å and 2 Te at 2.68 Å", "S2": "2 Te at 2.56 Å (90° apart)", "S3": "2 Pt at 2.39 Å and 1 Te at 2.55 Å"}, "shortest_distances_of_other_pairs_Å": {"Pt–Pt": 3.61}, "lowest_mixture_of_other_formulas": [{"formula": "S", "share_of_atoms": 0.444}, {"formula": "PtS2", "space_group": "P-3m1", "share_of_atoms": 0.333, "formation_energy_eV_per_atom": -0.444, "structure_is_from": "the Materials Project"}, {"formula": "Te", "share_of_atoms": 0.222}], "energy_above_that_mixture_meV_per_atom": 68}, "structure": {"cell": {"a": 11.668, "b": 3.614, "c": 11.026, "beta": 112.3}, "sites": [["Pt", "2a", 0, 0, 0], ["Te", "4i", 0.3637, 0, 0.6812], ["S", "4i", 0.0383, 0, 0.8042], ["S", "4i", 0.3032, 0, 0.365], ["S", "4i", 0.3586, 0, 0.9107]], "relaxed_in": "r²SCAN+rVV10", "before_relaxation": {"source": "a calculated one from the Alexandria database", "space_group": "C2/m", "cell": {"a": 13.24, "b": 3.664, "c": 11.891, "beta": 120.39}, "sites": [["Pt", "2a", 0, 0, 0], ["Te", "4i", 0.3611, 0, 0.6813], ["S", "4i", 0.0295, 0, 0.8176], ["S", "4i", 0.2965, 0, 0.381], ["S", "4i", 0.3652, 0, 0.8983]]}}, "notes_on_the_results": {"notes": ["DFT reaches this structure both by itself and after a learned potential has taken the relaxation's first steps. No distortion of lower symmetry was looked for, except any that an order of spins or orbitals brings, so the crystal may be unstable against one.", "Through its 6 S, Pt shares edges with 2 Pt and 4 Te. Through its 5 S, Te shares edges with 2 Pt and 2 Te.", "The strongest bonds, judged by their lengths, form chains, and the shortest contact between those is Te–S at 3.28 Å.", "No moments survive from a start with parallel spins.", "The band gap is indirect, from a point near k = (0.51, 0.11, −0.38) to a point near k = (0.97, 0, −0.3). The least direct gap lies at a point near k = (0.94, 0, −0.39). Here k is in the reciprocal axes of the conventional cell."]}, "run_times": {"relaxation_and_ground_state": ["The learned potential PET-MAD, first guess at the structure, which DFT may not use (9 atoms): 14 s on 4 vCPUs (AMD EPYC).", "r²SCAN+rVV10 single point, 5 runs (9 atoms): from 9 s (80 k-points) to 17 s (200 k-points) on 4 vCPUs (AMD EPYC), summing to 66 s.", "r²SCAN+rVV10 relaxation, 4 runs (9 atoms): from 9 s (54 k-points, 6 steps) to 17 s (120 k-points, 11 steps) on 16 vCPUs (AMD EPYC), summing to 48 s.", "r²SCAN+rVV10 single point with band energies, 3 runs (9 atoms, 135 k-points): from 4 s (bands at 49 k-points) to 12 s (bands at 170 k-points) on 16 vCPUs (AMD EPYC), summing to 22 s.", "r²SCAN+rVV10+SOC single point with band energies (9 atoms, 80 k-points, bands at 15 k-points): 14 s on 16 vCPUs (AMD EPYC).", "Together these used 28 vCPU-minutes."]}}